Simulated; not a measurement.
{"formula": "MgCd3S4", "space_group": "P-43m", "property": "lattice thermal conductivity", "of": {"temperature_K": 300}, "method": {"name": "the phonons' Boltzmann equation with three-phonon, four-phonon and isotope scattering, and wave-like tunnelling between branches, on forces from r²SCAN+rVV10", "program": "The DFT code, phono3py 4.13 and FourPhonon 1.3, with our own scripts for the force constants", "known_error": "In our test of r²SCAN near 300 K on 44 crystals that are bonded in three dimensions, it lay typically 13% above single crystals' measured values and 50% above polycrystals', and one in ten was off by a factor of 2."}, "notes": ["Mg and Cd are ordered here on sites with like surroundings, over which a real sample may mix them at random. The conductivity is the ordered model's. Scattering by disorder is left out, so the disordered alloy's may be several times lower, above all where it mixes unlike masses.", "The conductivity is a mean over directions, for the perfect lattice as it is at 0 K, whether or not that survives to this temperature.", "The force constants were fitted to the forces in 78 randomly displaced supercells, with Born charges found by perturbation theory with r²SCAN.", "The strongest bonds set the cubic forces' share, which says little of a loosely held atom.", "The carriers' medians are weighted by the heat that each mode carries, and that of the free path needn't be the product of the other two. These medians follow whichever modes still carry the heat, so more scattering can raise them.", "Branches are counted from the lowest at each wavevector.", "The phonons' mesh has 1,331 wavevectors, and a listed mode's share of the heat is that of all its equivalent wavevectors together. The modes nearest Γ also stand for the longer waves that the mesh misses, so their shares, and those of the lowest frequencies, depend on the mesh. The four-phonon rates are sampled at random, so the lifetime and share of a mode that is scattered mostly that way can be far off.", "Tunnelling between branches is in the conductivity, and is left out of the shares of the heat and of the medians.", "The grains' walls are taken to scatter every phonon.", "Wavevectors q are in the reciprocal axes of the conventional cell.", "The remaining notes are on the crystal's structure and ground state.", "The gap in r²SCAN+rVV10 is typically 20 to 30% too narrow, by our tests."], "caution": "Some of these results are doubtful; see the notes after them.", "structure": {"cell": {"a": 5.798}, "sites": [["Mg", "1a", 0, 0, 0], ["Cd", "3c", 0, 0.5, 0.5], ["S", "4e", 0.2435, 0.2435, 0.2435]], "relaxed_in": "r²SCAN+rVV10", "starting_structure": "a calculated one from the Alexandria database"}, "values": {"conductivity_W_per_m_K": 7.8, "isotopically_pure_conductivity_W_per_m_K": 8.0, "conductivity_in_100_nm_grains_W_per_m_K": 3.6, "frequency_below_which_heat_is_carried_in_100_nm_grains_cm-1": {"50%": 45, "90%": 85}, "percent_of_heat_by_the_lowest_three_branches_in_100_nm_grains": 65, "lattice_thermal_diffusivity_mm2_per_s": 5.0, "isochoric_heat_capacity_MJ_per_m3_K": 1.55, "heat_carriers": {"median_free_path_nm": 130, "median_speed_km_per_s": 2.1, "median_lifetime_ps": 62, "percent_of_heat_capacity_that_carries_half_the_heat": 0.88}, "frequency_below_which_heat_is_carried_cm-1": {"50%": 33, "90%": 67}, "percent_of_heat_by_frequency_cm-1": {"0 to 20": 16, "20 to 30": 21, "30 to 40": 25, "40 to 50": 17, "50 to 60": 7, "60 to 70": 5, "70 to 80": 3, "80 to 90": 2, "over 90": 4}, "percent_of_heat_by_branch": {"1": 27, "2": 33, "3": 21, "4": 3, "5": 2, "6": 4, "7 to 24": 9}, "modes_that_carry_the_most_heat": [{"branch": 3, "at": "q = (1/11, 1/11, 0)", "equivalent_wavevectors": 12, "frequency_cm-1": 33, "speed_km_per_s": 4.3, "lifetime_ps": 100, "percent_of_heat": 7.4}, {"branch": 1, "at": "q = (1/11, 0, 0)", "equivalent_wavevectors": 6, "frequency_cm-1": 12, "speed_km_per_s": 2.3, "lifetime_ps": 540, "percent_of_heat": 6.5}, {"branch": 2, "at": "q = (1/11, 0, 0)", "equivalent_wavevectors": 6, "frequency_cm-1": 12, "speed_km_per_s": 2.3, "lifetime_ps": 540, "percent_of_heat": 6.5}, {"branch": 3, "at": "q = (1/11, 0, 0)", "equivalent_wavevectors": 6, "frequency_cm-1": 22, "speed_km_per_s": 4.1, "lifetime_ps": 130, "percent_of_heat": 5.1}, {"branch": 2, "at": "q = (1/11, 1/11, 0)", "equivalent_wavevectors": 12, "frequency_cm-1": 21, "speed_km_per_s": 2.6, "lifetime_ps": 130, "percent_of_heat": 3.4}, {"branch": 3, "at": "q = (2/11, 1/11, 0)", "equivalent_wavevectors": 24, "frequency_cm-1": 50, "speed_km_per_s": 3.6, "lifetime_ps": 36, "percent_of_heat": 2.9}, {"branch": 2, "at": "q = (2/11, 1/11, 0)", "equivalent_wavevectors": 24, "frequency_cm-1": 29, "speed_km_per_s": 2.2, "lifetime_ps": 90, "percent_of_heat": 2.8}, {"branch": 1, "at": "q = (2/11, 1/11, 0)", "equivalent_wavevectors": 24, "frequency_cm-1": 20, "speed_km_per_s": 2.3, "lifetime_ps": 81, "percent_of_heat": 2.7}], "heat_capacity_weighted_anharmonic_linewidth_percent_of_frequency": 1.3, "cubic_forces_at_classical_thermal_displacements_percent_of_harmonic": 22, "four_phonon_percent_of_heat_carrying_phonons_scattering": 27, "tunnelling_percent_of_conductivity": 2}, "ground_state": {"method": "r²SCAN+rVV10", "program": "dft", "energy_above_hull_meV_per_atom": 17, "magnetic_order": "none"}, "notes_on_the_results": {"notes": ["The conductivity would be 44% higher without four-phonon scattering, and 1% lower in the relaxation-time approximation.", "Our own correction for the longest sound waves, which phono3py's mesh samples poorly, gives 13% of the conductivity.", "Tunnelling isn't calculated again for the mean values without four-phonon scattering, with one isotope of each element and in grains, but is held at 0.14 W/(m K).", "By the fitted force constants, the lowest optical mode at Γ is 52 cm⁻¹, with 87% of its kinetic energy on Cd and 13% on S; and the lowest mode of the waves that double the cell, at R, is 39 cm⁻¹, with 82% of its kinetic energy on Cd and 18% on S. Under 40 cm⁻¹ the fit can be off by tens of cm⁻¹, and can hide a weak instability.", "A separate calculation of its harmonic spectrum, by frozen waves, found no imaginary mode at its own wavevectors."]}, "run_times": {"this_property": ["Drawing of randomly displaced supercells: 1 s on 4 vCPUs (AMD EPYC).", "r²SCAN+rVV10 single point, 58 runs: from 6 s (32 atoms, 2×2×2 k-mesh) to 18 s (40 atoms, 16 k-points) on 16 vCPUs (AMD EPYC), summing to 10 min.", "r²SCAN+rVV10 single point, 24 runs: from 15 s (24 atoms, 2×2×2 k-mesh) to 23 s (32 atoms, 6 k-points) on 4 vCPUs (AMD EPYC), summing to 7.6 min.", "r²SCAN DFPT permittivity and Born charges with their ground state (8 atoms, 5×5×5 k-mesh, further k-points of its own for the field's response): 27 s on 4 vCPUs (AMD EPYC).", "phono3py and FourPhonon, phonon Boltzmann transport with three-phonon scattering and randomly sampled four-phonon processes, after a fit of force constants to given forces (8 atoms, 1,331 three-phonon q-points): 54 s on 16 vCPUs (AMD EPYC).", "Together these used 3.5 vCPU-hours."]}}